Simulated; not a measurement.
{"formula": "Sr2MnSnCl8", "space_group": "P2/m", "property": "magnetic ordering temperature, exchange couplings and magnons", "method": {"name": "r²SCAN+U+rVV10 (U = 1.7 eV on Mn) fit to collinear orders' energies, with a classical Monte Carlo", "program": "The DFT code and UppASD 6.0.2", "known_error": "On oxides and fluorides with a U it was mostly too low, and came within a quarter of the measured ordering temperature for 7 of 9 in our first test but only 1 of 11 in a second, where it gave 0.1 to 2 times the measured one, and it was far too high for a ferromagnetic iodide."}, "notes": ["These values belong to the calculated collinear order, which may well not be the real one, and another order would have others.", "The couplings are from the energies of collinear orders, with the relaxed crystal held. 14 runs were made, in cells of up to 24 atoms. The k-meshes have 16 to 27 points.", "The Curie–Weiss temperature is much rougher than an ordering temperature, and can have the wrong sign where couplings compete.", "A coupling's neighbours are the number of such pairs that an atom of its first site has, on average.", "With the same couplings, quantum spins S would have mean-field and Curie–Weiss temperatures (S + 1)/S times as large as these classical ones.", "With a U the couplings and magnons may still be too strong. Classical spins order too low, which can hide that in the temperature.", "The values leave out spin–orbit coupling.", "The remaining notes are on the crystal's structure and ground state.", "In our tests on five chlorides and bromides, the gap in r²SCAN with a U was up to 1.5 eV too narrow.", "r²SCAN+U+rVV10 can choose the wrong magnetic order, or give one to a crystal that really has none."], "caution": "Some of these results are doubtful; see the notes after them.", "structure": {"cell": {"a": 6.28, "b": 8.485, "c": 6.475, "beta": 90.43}, "sites": [["Sr", "2i", 0, 0.2407, 0], ["Mn", "1g", 0.5, 0, 0.5], ["Sn", "1h", 0.5, 0.5, 0.5], ["Cl", "2m", 0.2661, 0, 0.1753], ["Cl", "2n", 0.25, 0.5, 0.1429], ["Cl", "4o", 0.2721, 0.2266, 0.6419]], "relaxed_in": "r²SCAN+U+rVV10 (U = 1.7 eV on Mn)", "starting_structure": "a calculated one from the Alexandria database"}, "values": {"neel_temperature_K": 1.3, "mean_field_temperature_K": 1.9, "curie_weiss_temperature_K": -1.6, "model_keeps_the_order": true, "magnon_bandwidth_meV": 0.21, "mean_spins_with_what_they_induce_μB": {"Mn": 5.0}, "chief_couplings": [{"pair": "Mn–Mn", "distance_Å": 6.28, "neighbours": 2, "spins": "opposed", "J_meV": -0.02}, {"pair": "Mn–Mn", "distance_Å": 6.48, "neighbours": 2, "spins": "parallel", "J_meV": 0.02}, {"pair": "Mn–Mn", "distance_Å": 8.49, "neighbours": 2, "spins": "opposed", "J_meV": -0.14}, {"pair": "Mn–Mn", "distance_Å": 8.99, "neighbours": 2, "spins": "opposed", "J_meV": -0.07}]}, "ground_state": {"method": "r²SCAN+U+rVV10", "program": "dft", "energy_above_hull_meV_per_atom": 78, "magnetic_order": "antiferromagnetic", "kind_of_order_is_decided_in_this_method": false}, "notes_on_the_results": {"notes": ["They are fitted to E = −Σ J e·e over pairs of unit vectors, so a positive J favours parallel spins. There are 4 couplings, out to 9.0 Å, which take in those of longer bonds. The fit misses the energies by 0.00 meV per spin, where those energies span 0.46 meV per spin.", "All of one atom's couplings add up to: Mn +0.50 meV. In such a sum each counts as positive where it favours this order. In the model, parallel spins lie 0.46 meV per spin above this order, with the structure held.", "In the model this order is stable against every small turn, so no spiral, canting or other order lies lower.", "The order's stiffness depends on distant couplings, which stand in for all longer ones, so the Monte Carlo's figure is rough.", "The magnons are from linear spin-wave theory without anisotropy, and long waves travel at 0.19 km/s in the fastest direction and 0.05 in the slowest. But the long waves depend too much on distant couplings for that to be given as a value.", "The remaining notes are on the crystal's structure and ground state.", "The magnetic order is undecided, since the lowest states are too close to rank with confidence."]}, "run_times": {"this_property": ["r²SCAN+U+rVV10 single point, 14 runs (24 atoms, spin-polarised): from 6 s (18 k-points) to 48 s (16 k-points) on 16 vCPUs, summing to 4.5 min.", "UppASD, classical Heisenberg Monte Carlo temperature scan with the model's ground state and spin waves (2 spins and 8 couplings per cell, supercells of some thousands of spins): 23 s on 16 vCPUs (AMD EPYC).", "Together these used 78 vCPU-minutes."]}}